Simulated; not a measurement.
{"formula": "MgCd3O4", "space_group": "Pmmm", "property": "point defect", "of": {"defect": "N on O's site", "site": ["O", "1g", 0, 0.5, 0.5]}, "method": {"name": "r²SCAN supercell at one k-point, searched from several starting structures in PBEsol, corrected for its size, and set against HSE06's band edges", "program": "VASP 6.6.1, with our DFT code for the band edges and the permittivity, and pydefect 0.10.1 for the correction", "known_error": "Twenty-four acceptors' levels were 0.26 eV from measured ones on average, and mostly too deep; formation energies were 0.5 eV off for Schottky and Frenkel pairs, nearly all in halides, and a like calculation of neutral oxygen vacancies was 0.8 eV off."}, "notes": ["Only the nearest neighbours are listed, so longer bonds may be left out.", "The remaining notes are on the crystal's structure and ground state.", "The gap of an oxide of Zn, Cd, In or tetravalent Sn in r²SCAN is often half the real one."], "caution": "Some of these results are doubtful; see the notes after them.", "values": {"host_band_gap_eV": 1.29, "stable_charges": null, "transition_levels": [{"charges": "0/-1", "above_valence_band_eV": null, "below_conduction_band_eV": null}], "formation_energy_with_fermi_level_at_valence_band_top_eV": {"0": null, "-1": 4.09}, "formation_energy_with_fermi_level_in_mid_gap_eV": null, "growth_for_these_energies": {"favours_the_defect": "most", "chemical_potentials_from_elements_at_0_K_eV": {"N": -1.03, "O": -2.51}, "in_equilibrium_with": ["the phases into which the crystal would decompose, in its place", "elemental Cd", "N₂ gas at 1000 K and 1 bar", "solid CdO from the Materials Project"]}, "unpaired_electrons": {"0": 1, "-1": 0}}, "structure": {"cell": {"a": 3.233, "b": 4.614, "c": 6.56}, "sites": [["Mg", "1a", 0, 0, 0], ["Cd", "1c", 0, 0, 0.5], ["Cd", "2t", 0.5, 0.5, 0.2448], ["O", "1e", 0, 0.5, 0], ["O", "1g", 0, 0.5, 0.5], ["O", "2s", 0.5, 0, 0.2247]], "relaxed_in": "r²SCAN", "starting_structure": "a calculated one from the Open Quantum Materials Database"}, "ground_state": {"method": "r²SCAN", "program": "our DFT code", "energy_above_hull_meV_per_atom": 66, "magnetic_order": "none"}, "notes_on_the_results": {"notes": ["Charges from +1 to −1 were calculated, in a supercell of 80 atoms whose images lie 10.3 Å apart. There, at one mean-value k-point, away from Γ, VASP relaxed eleven defect structures with PBEsol, and then, with r²SCAN, the best at each charge that the defect held. A relaxation stops, often at its first step in the second functional, once it is predicted to gain under 4 meV more in the first or 8 meV in the second, and that gain is counted. One that runs out of steps may have up to 50 meV left. The size correction (after Kumagai and Oba) uses a static permittivity of 17 to 71 by axis. Of three sites it is on the one that is lowest at a charge of −1, by 0.29 and 0.54 eV in PBEsol. Its other charges were started only there, and on another site its levels may differ.", "Aligned by the mean electrostatic potential, HSE06's valence-band top lies 0.72 eV below r²SCAN's, and its conduction-band bottom 0.12 eV above r²SCAN's, whose gap is 0.44 eV with the supercell's settings. Unless it is said below, a deep level stays put while those edges move, so its depth changes by that edge's shift.", "It isn't clear whether one of its orbitals shifts with a band edge from r²SCAN to HSE06, which leaves its donor level unsettled.", "At a charge of −1, it has 6 Cd at 2.26 to 2.29 Å, where O had 6 Cd at 2.32 Å. At a charge of 0, with one unpaired electron and 46% of the atoms' spin on one N, it has 6 Cd at 2.30 to 2.33 Å, where O had 6 Cd at 2.32 Å.", "These energies put the crystal 66 meV per atom above its competing phases of other formulas, so it is taken as level with them, which narrows the chemical potentials' range or fixes them.", "The following capture's numbers are only for information, and aren't settled, since the energy of one of its two charges isn't. At a charge of −1 the defect can capture a hole from the valence-band top, which frees 1.01 eV. The energy that the atoms then give to phonons is uncertain, since before they move the captured carrier may lie partly in a band, so it isn't given, and nor is what follows from it. Any error in HSE06's gap passes into these energies.", "This method gives each carrier all of its band edge's move from r²SCAN to HSE06, or none of it, though a carrier may really take a part. Carriers that several atoms near the defect share are given none, which may leave the calculated state too low at a charge of +1 and 0. Carriers in a wide orbital are given all of it, which raises the calculated state by 0.7 eV at a charge of +1, and may be too much. So the energy at a charge of +1 or 0 turns on that, and isn't settled. That leaves the list of stable charges, the formation energy in mid-gap and the level (0/−1) unsettled.", "N₂ and O₂ are taken as no richer than at 1000 K and 1 bar, and all else is at 0 K. No growth is in equilibrium with so unstable a crystal. Its own atoms' chemical potentials are on average 0.07 eV higher than those that are used, and one element's may be many times that, which would shift the formation energies, but not the levels.", "Another form of this crystal is 5 meV per atom lower, so this one may be unstable to a distortion that this supercell can't hold.", "With two or more holes, this defect may have a lower structure than the search found, since the atoms around it can then bond or move in more ways than were tried. So the values that this is likeliest to change aren't given, and the others are for the structures that were found."]}, "run_times": {"this_property": ["Our DFT code, r²SCAN single point (8 atoms, 96 k-points): 7 s on 4 vCPUs (Intel Xeon).", "Our DFT code, HSE06 single point with band energies (8 atoms, 144 k-points, bands at 3 k-points): 56 s on 16 vCPUs (Intel Xeon).", "Our DFT code, r²SCAN single point with band energies (8 atoms, 250 k-points, bands at 4 k-points): 12 s on 4 vCPUs (Intel Xeon).", "Our DFT code, r²SCAN DFPT Γ-point phonons, permittivity and Born charges with their ground state (8 atoms, 360 k-points, further k-points of its own for the field's response): 77 s on 16 vCPUs (Intel Xeon).", "Our DFT code, r²SCAN DFPT Γ-point phonons with their ground state (8 atoms, 1,540 k-points): 74 s on 16 vCPUs (Intel Xeon).", "pydefect, finite-size charge corrections, 16 runs: 2 to 4 s each on 4 vCPUs (AMD EPYC), summing to 43 s.", "Its runs, timed or not, include those on the perfect crystal, and any on an element, but not those behind its hull of competing phases."]}}